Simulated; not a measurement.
{"fragment": "SiH2Cl", "formula": "SiH2Cl", "covered_by": "Cl*, 14 in the cell, or 10.3 a nm²", "face": "C54-TiSi₂(111)", "about": "Part of a network of reactions for the thermal atomic layer deposition of TiSi2 on itself. The slab was cut from the crystal at rev-vdW-DF2's lattice (a = 4.805, b = 8.267, c = 8.541 Å), and is 6.9 Å thick, with its lowest 42% of atoms held and Si outermost. In rev-vdW-DF2 it had the lowest surface energy of 26 endings of 9 low-index faces that aren't polar, each in its smallest cell, at chemical potentials midway between those of the film's equilibria with its two neighbouring solids. In rev-vdW-DF2's tests of this slab with Cl, CO and an adatom, a finer k-mesh than the energies' moved an energy of adsorption by up to 0.01 eV (1.1%), a wider cell (where the site was the same) by 0.006 eV (0.5%), and more held layers by 0.04 eV (3.5%), where the percentages are of those energies' mean size. The film is taken to be this form of the crystal, though it may grow in another, or be amorphous.", "method": "Plane-wave PAW DFT in our DFT code. rev-vdW-DF2 made the structures and vibrations, from starts that learned potentials proposed, and r²SCAN+rVV10, optB88-vdW and RPBE are single points on those structures. optB88-vdW is close kin to rev-vdW-DF2, so their agreement shows little. RPBE has no dispersion, so it binds large fragments too weakly, to the slab and to each other. A star marks what is adsorbed. Energies are electronic, with no zero-point energy unless they say so. PET-MAD ran with D3 dispersion. The slab is Ti24Si48, with its lowest 30 atoms held, in a cell of 1.36 nm² by 25 Å, with a dipole correction. Its k-mesh is 2×2 shifted for structures and 3×3 for energies, which are extrapolated from a Gaussian smearing of 0.2 eV. Each energy had a search for lower electronic states. rev-vdW-DF2's also tested for a magnet, and the other methods have spin only where it found one. In a bond or a structure the slab's atoms are marked (s) and the layer's (l), and z is from the slab's highest atom under the layer alone. Atoms count as bonded within 1.22 times the sum of their covalent radii plus 0.1 Å, and hollows of different stacking aren't told apart. Wavenumbers are with the slab held still, so by the reduced mass the stretch of a bond to one of its atoms is too low, by up to about half where that atom is much the lighter. The layer is held still too, so the stretch of a heavy atom's bond to one of its light atoms can be several times too low. The layer's copies are spectators, and whatever the equation names is added to them. Every structure has that same count, which stay whole on the slab but are arranged anew, and its energy is taken against the layer alone, as its own search arranged it, which needn't be the lowest way. What is added can squeeze the spectators into the rest of a small cell, which can cost more than on a wide face at this coverage. Only a metal atom that is added, bare or in a complex, may bond to spectators, and not if one of its ligands is their like. Any other bond to one counts as another species, and so as another step. Whether such a layer would form, or last at a process's temperature, isn't tested here.", "the_layer_alone_in_rev-vdW-DF2": {"copies_by_their_bonds": {"Cl to 1 Si and 1 Ti": 6, "Cl to 1 Si": 6, "Cl to 1 Si and 2 Ti": 2}, "it_rebuilds_the_face": "It moves atoms of the slab by up to about 1.6 Å."}, "known_errors": ["Against 9 binding energies of H, O and small molecules on Ru, Rh and Ir, derived from measurements, the mean absolute error was 0.33 eV (29% of the mean size) in rev-vdW-DF2, 0.49 (43%) in r²SCAN+rVV10, 0.33 (29%) in optB88-vdW and 0.29 (25%) in RPBE. In rev-vdW-DF2, all of them were too strong. RPBE's error is mostly that of NH₃ and two alkanes, which it binds too weakly or not at all. In rev-vdW-DF2, 7 differences between them of over 0.2 eV (0.61 on average) were 25% off, and 100% had the right sign. So rev-vdW-DF2 missed our pass mark (0.2 eV and 25%, with differences under 50% off and 85% right in sign). Trends between faces are barely tested. No measured case had a halogen, a precursor or a large ligand, or was on Mo or a compound.", "That check is of clean faces. Among spectators only two values were checked, water's binding among O on Ru and CO's barrier to burning among O on Rh (with 0.44 of a layer, against the measured 0.5), and the mean absolute error was 0.18 eV (20% of the mean size) in rev-vdW-DF2, 0.33 (37%) in r²SCAN+rVV10, 0.18 (21%) in optB88-vdW and 0.27 (30%) in RPBE. These are too few for a pass.", "A lower arrangement may exist. A fragment that is no step's reactant has seldom had such a start.", "Of 161 random states and tops on covered faces, a search twice as long from another seed found one lower by over 0.1 eV for 29 (18%), by 1.12 eV at most, and only a higher one for 25. It found one for 1 of the 2 that had none.", "In 14 random cases with no spin in the narrower cells, VASP's r²SCAN+rVV10 gave the saddles' heights over their two ends within 0.008 eV of this program's on average (1.0% of their mean size), and 0.04 eV at worst."], "search": "The learned potential PET-MAD relaxed 68 starts, and then 48 changes to the lowest. Some were set aside, as a spectator rose out of contact with the slab (21 starts); one of the slab's atoms left its site (18 starts); it bonded to a spectator (5 starts); it broke up (1 start). Another learned potential relaxed the lowest again. DFT relaxed 4 of the proposed structures.", "reaction": "SiH4(g) + HCl(g) → SiH2Cl* + 1.5 H2(g)", "its_energy_eV": {"covered": {"rev-vdW-DF2": -1.08, "r²SCAN+rVV10": -1.11, "optB88-vdW": -1.15, "RPBE": -0.01, "range": "1.14 eV, 136% of their mean size (0.07 eV without RPBE)", "signs": "too near zero to tell"}, "clean": {"rev-vdW-DF2": -1.35, "r²SCAN+rVV10": -1.34, "optB88-vdW": -1.35, "RPBE": -0.68}}, "rise_from_the_clean_face_eV": {"rev-vdW-DF2": 0.26, "r²SCAN+rVV10": 0.23, "optB88-vdW": 0.2, "RPBE": 0.67, "range": "0.47 eV, 138% of their mean size (0.06 eV without RPBE)", "signs": "agree"}, "in_rev-vdW-DF2": {"bonded": "Si to 1 Si", "bonded_on_the_clean_face": "Si to 2 Si and 1 Ti", "bonds_to_the_slab_Å": {"Si1–Si(s)": [2.4]}, "own_bonds_Å": {"Si1–H2": 1.49, "Si1–H3": 1.48, "Si1–Cl4": 2.08}, "bader_charge_e": 0.12, "bader_charges_e": {"Si1": 2.1, "H2": -0.62, "H3": -0.62, "Cl4": -0.74}, "work_function_eV": {"the_layer_alone": 5.46, "with_it": 5.48}, "wavenumbers_cm-1": "55 81 121 144 264 451 502 696 761 869 2167 2262", "to_the_nearest_spectators_Å": ["H3–Cl(l) 2.53", "Si1–Cl(l) 3.17", "Cl4–Cl(l) 3.35"], "structure_Å": "Si1 0.00 0.00 2.41; H2 0.98 -0.97 2.97; H3 0.39 1.41 2.59; Cl4 -1.75 -0.23 3.51; Si(s) -0.35 -0.79 0.16; Cl(l) 1.30 3.47 1.43; Cl(l) -1.02 -2.65 1.01; Cl(l) -3.71 -0.98 0.89"}, "doubts": ["Some of these results are doubtful; see the notes after them."], "notes_on_the_results": {"doubts": ["SiH2Cl*, with the layer, moves an atom of the slab by about 2.09 Å, so it doesn't simply lie on the face as that was cut.", "In rev-vdW-DF2 1 of 4 starts of SiH2Cl* didn't stay as they were. The lowest of those moved an atom of the surface by 2.5 Å, 0.23 eV below the given state, which may be short-lived."]}, "run_times": ["a search for a fragment's layers with the learned potential PET-MAD (96 atoms): 2,036 s on 16 vCPUs (AMD EPYC).", "anneals by molecular dynamics, and relaxations with a learned potential, and not DFT (86 atoms): 77 s on one shared H100.", "relaxations with a learned potential, and not DFT, 2 runs (86 to 90 atoms): 1 to 2 s each on one shared H100.", "rev-vdW-DF2 relaxation of a slab in our DFT code, 9 runs (86 to 90 atoms): 74 to 163 s each on 16 vCPUs (AMD EPYC, Intel Xeon).", "rev-vdW-DF2 single point on a slab in our DFT code, with a search for lower electronic states, 4 runs (86 to 90 atoms): 26 to 543 s each on 16 vCPUs (AMD EPYC, Intel Xeon).", "a search for a fragment's poses with the learned potential PET-MAD (76 atoms): 168 s on 16 vCPUs (AMD EPYC).", "a search for a fragment's poses among spectators with the learned potential PET-MAD (90 atoms): 530 s on 16 vCPUs (Intel Xeon).", "r²SCAN+rVV10 single point on a slab in our DFT code, with a search for lower electronic states, 2 runs (86 to 90 atoms): 192 to 312 s each on 16 vCPUs (AMD EPYC, Intel Xeon).", "optB88-vdW single point on a slab in our DFT code, with a search for lower electronic states, 2 runs (86 to 90 atoms): 64 to 93 s each on 16 vCPUs (AMD EPYC, Intel Xeon).", "RPBE single point on a slab in our DFT code, with a search for lower electronic states, 2 runs (86 to 90 atoms): 42 to 67 s each on 16 vCPUs (AMD EPYC, Intel Xeon).", "rev-vdW-DF2 force constants of an adsorbate by finite differences in our DFT code (90 atoms): 318 s on 16 vCPUs (AMD EPYC)."]}